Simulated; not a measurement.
{"subject": "A step of wet etching: the Si–N bond of Si(OSiH₃)₂(OH)–NHSiH₃, attacked in water by HF, with 3 further water molecules", "context": "The cluster is a free molecule that stands for one site of silicon oxynitride, with no lattice to hold it. The etchant is met in dilute HF. Clusters and etchants are crossed systematically, so this needn't be a workable etch, and one step's rate isn't a film's etch rate.", "cluster_smiles": "O[Si:1](O[SiH3])(O[SiH3])[NH:2][SiH3]", "etchant_smiles": "[FH:3]", "numbered_atoms": "1 is the centre, 2 leaves it, and 3 or an atom like it attacks. Protons on N, O, S and halogens are free to move, so the names are of the starting forms.", "total_charge": 0, "method": {"search": "A learned potential (OrbMol-v2), with a correction for the solvent that we fitted to DFT, searched at random for the complexes, intermediates and saddles, with protons passing directly or by way of the other molecules. It kept only paths on which the named etchant breaks the named bond, though a water may bind the centre too, and which leave the cluster's other bonds whole. So an attack by another of the molecules, on another bond or on a capping group may be faster. Most of that search ran on a quicker network that we taught to copy the potential, which then refined the lowest. All structures are closed shells, so no path by way of radicals, or of the solid's own electrons and holes, was searched.", "structures_and_vibrations": "B3LYP-D4 in PySCF, in a C-PCM continuum of water with SMD's radii (but at least 2 Å for metals), then converged the lowest candidates, followed each saddle downhill to both its ends by relaxations in short steps, and gave the vibrations, by differences of its forces. Its basis is def2-SVP on H to F, and def2-TZVP on heavier atoms without the main groups' f functions, with diffuse functions on N, chalcogens and halogens. Every structure, vibration and energy here is from DFT or beyond. ", "energies": "Final energies are single points by PySCF, in the def2-TZVPD basis with density fitting, in SMD's continuum of water at 25 °C, with SMD18's radii for Br and I and at least 2 Å for each metal. Elements past Kr have def2's scalar-relativistic core potentials, and there is no other relativity, no spin–orbit coupling and no counterpoise correction. The second continuum is C-PCM, with 1.2 times the van der Waals radii (1.32 Å for H, and at least 2.4 Å for metals) and no surface tensions. The values in a vacuum are on the same structures. There most ions with two or more negative charges don't bind their last electrons, which only the basis holds in. CCSD(T) is a composite estimate of its basis limit in a vacuum, with ωB97M-V's solvation energy added: Hartree–Fock in quadruple zeta, MP2's correlation extrapolated from triple and quadruple zeta (both by PySCF), and Psi4's DLPNO-CCSD(T) less its local MP2 in triple zeta, with its normal cut-offs, but for a tight one on pairs and looser ones on triples. The bases are jun-cc-pV(n+d)Z for H, B to F and Al to Cl, cc-pwCVnZ for the d block, and aug-cc-pwCVnZ less its highest diffuse shell for the heavier p block, with core potentials from Cu on. The d block's outer cores and the heavier p block's d shells are correlated, and other cores are frozen. On 14 small reactions of ours, the local approximation was 0.014 eV (0.6% of their mean size) from canonical CCSD(T) on average, and at most 0.04 eV (3%), and bound every complex a little too weakly.", "charges_and_bond_orders": "Charges, Wiberg's bond orders (both in intrinsic atomic orbitals) and frontier levels are ωB97M-V's in SMD. Atoms are numbered by their lines in that point's own structure, and angles are in degrees.", "free_energies": "A free energy adds to each method's energy the zero-point and thermal terms of a rigid rotor and harmonic oscillator, with Grimme's free-rotor entropy for soft modes, at 1 mol/L. Each state is the lowest arrangement that was found for it, with no symmetry number or entropy of conformers, so values are for one bond. Changes of conformer and of hydrogen bonds, the moves of protons away from an intermediate's centre or within the reactants' and products' complexes, and a metal's uptake of water are all taken to be fast.", "barriers_and_rates": "The barrier is the largest rise in free energy along the path, from the separate reactants, their complex, or any intermediate that is reached before that rise's top. B3LYP-D4, with estimated thermal terms, judges which minima off the path are so reached. But where such a minimum seemed deep enough to raise the barrier, and its way in lay within about 30 kJ/mol of that top, ωB97M-V at 25 °C settles it for all methods. Every method's barrier is along the path that is lowest by ωB97M-V, which needn't be its own lowest. Rates are Eyring's, with no tunnelling or recrossing. The continuum is that of pure water at 25 °C at every temperature, which is a rough stand-in for a hot or concentrated bath, and its own entropy is counted in the energy. Bringing molecules together costs a gas's entropy here, so a barrier from the separate reactants probably grows too fast with temperature, by roughly 15 kJ/mol in 100 K, and these rates give no reliable activation energy."}, "known_errors": "These calculations missed their check against measurements, in every method. On 31 measured rates of molecules in water, ωB97M-V's barriers are 13 kJ/mol (17%) off on average, which is over a hundredfold in rate. It orders 49 of 53 clearly different pairs of molecules' rates rightly, but its differences are about as far off as the measured ones are large. Against 19 etch rates of Si, Ge and their compounds, each taken as one site's barrier, it's 27 kJ/mol (30%) off, and orders only 16 of 21 clear pairs rightly, so it doesn't predict selectivities. Its 22 activation energies are 30 kJ/mol (51%) too low on average. No molecule tested an oxidation, fluoride's attack on Si, or any bond of Si or Ge but Si–O, and nothing tested HfO₂, ZrO₂, a low-k film or any III–V compound but AlN. For Si–N bonds, ωB97M-V's barriers are 38 kJ/mol (40%) too low on average against six etch rates of silicon nitride, and they wrongly make it faster than silica in dilute HF. In our own tests, three new searches in place of the one, with an earlier and less thorough way of following them up, moved 102 barriers by 4 kJ/mol (6%) on average, 13 of them by over 10, and by at most 26. Converging and vibrating the structures again in a triple-zeta basis on every atom moved 21 smaller cases' barriers by 1.2 kJ/mol (1.4%) on average, and by at most 4. The forces leave out the grid's response. Adding it, on a finer grid, moved 34 structures' free energies by 0.3 kJ/mol on average (0.4% of a typical barrier), and by at most 3.", "separate_reactants": {"about": "The zero of every level is the cluster alone at 1 mol/L, and the etchant together with its waters at 1 mol/L, each in the continuum.", "cluster": {"centre": "Si2", "centre's_charge": 1.91, "centre's_neighbours": [{"atoms": "Si2–N3", "group": "NH(Si), which leaves", "length_ang": 1.701, "bond_order": 0.78, "charge": -1.21, "hydrogen_bonds_accepted": 0}, {"atoms": "Si2–O1", "group": "OH", "length_ang": 1.638, "bond_order": 0.76, "charge": -0.9, "hydrogen_bonds_accepted": 0, "angle_from_the_leaving_atom": 113}, {"atoms": "Si2–O5", "group": "O(Si)", "length_ang": 1.63, "bond_order": 0.71, "charge": -1.02, "hydrogen_bonds_accepted": 0, "angle_from_the_leaving_atom": 105}, {"atoms": "Si2–O7", "group": "O(Si)", "length_ang": 1.63, "bond_order": 0.72, "charge": -1.02, "hydrogen_bonds_accepted": 0, "angle_from_the_leaving_atom": 114}], "highest_filled_eV": -9.947, "lowest_empty_eV": 0.745}, "etchant_with_its_waters": {"molecules": "HF + 3 H₂O", "highest_filled_eV": -11.694}}, "mechanism": "associative: the centre takes a new group, and the bond breaks afterwards", "lowest_path_found": [{"point": "the reactants' complex", "molecules": "Si₄H₁₁NO₃ + HF + 3 H₂O", "free_energy_at_25_C_kJ_per_mol": {"ωB97M-V": 19.8, "PBE0-D3(BJ)": 15.8, "r²SCAN-D4": 13.9, "LC-ωPBE-D3(BJ)": 19.6, "ωB97M-V in C-PCM": 21.7}, "energy_without_thermal_terms_by_ωB97M-V_kJ_per_mol": -33.2, "centre": "Si2", "centre's_charge": 1.89, "centre's_neighbours": [{"atoms": "Si2–N7", "group": "NH(Si), which leaves", "length_ang": 1.7, "bond_order": 0.78, "charge": -1.21, "hydrogen_bonds_accepted": 0}, {"atoms": "Si2–O1", "group": "OH", "length_ang": 1.636, "bond_order": 0.75, "charge": -0.9, "hydrogen_bonds_accepted": 1, "angle_from_the_leaving_atom": 112}, {"atoms": "Si2–O3", "group": "O(Si)", "length_ang": 1.63, "bond_order": 0.72, "charge": -1.01, "hydrogen_bonds_accepted": 0, "angle_from_the_leaving_atom": 107}, {"atoms": "Si2–O5", "group": "O(Si)", "length_ang": 1.632, "bond_order": 0.71, "charge": -1.01, "hydrogen_bonds_accepted": 0, "angle_from_the_leaving_atom": 114}], "imaginary_modes_counted_as_real_per_cm": ["12i"]}, {"point": "saddle 1", "what": "Between the two ends of its descents, Si2–F9 forms and H30 moves from F9 to O12.", "unstable_mode_per_cm": "176i", "that_mode_mostly_changes": ["Si2–F9", "F9–H30"], "free_energy_at_25_C_kJ_per_mol": {"ωB97M-V": 54.0, "PBE0-D3(BJ)": 56.9, "r²SCAN-D4": 47.9, "LC-ωPBE-D3(BJ)": 56.2, "ωB97M-V in C-PCM": 61.0}, "energy_without_thermal_terms_by_ωB97M-V_kJ_per_mol": -11.0, "centre": "Si2", "centre's_charge": 1.85, "centre's_neighbours": [{"atoms": "Si2–N7", "group": "NH(Si), which leaves", "length_ang": 1.707, "bond_order": 0.79, "charge": -1.19, "hydrogen_bonds_accepted": 0}, {"atoms": "Si2–O1", "group": "OH", "length_ang": 1.669, "bond_order": 0.7, "charge": -0.87, "hydrogen_bonds_accepted": 1, "angle_from_the_leaving_atom": 121}, {"atoms": "Si2–O3", "group": "O(Si)", "length_ang": 1.649, "bond_order": 0.69, "charge": -1.01, "hydrogen_bonds_accepted": 0, "angle_from_the_leaving_atom": 119}, {"atoms": "Si2–O5", "group": "O(Si)", "length_ang": 1.683, "bond_order": 0.61, "charge": -1.02, "hydrogen_bonds_accepted": 0, "angle_from_the_leaving_atom": 98}, {"atoms": "Si2–F9", "group": "F", "length_ang": 2.169, "bond_order": 0.22, "charge": -0.61, "hydrogen_bonds_accepted": 1, "angle_from_the_leaving_atom": 82}], "other_changing_bonds": [{"atoms": "F9–H30", "length_ang": 1.253, "bond_order": 0.31}, {"atoms": "O12–H30", "length_ang": 1.114, "bond_order": 0.52}]}, {"point": "intermediate 1", "what": "an adduct", "molecules": "Si₄H₁₁NO₃F⁻ + H₃O⁺ + 2 H₂O", "free_energy_at_25_C_kJ_per_mol": {"ωB97M-V": 47.6, "PBE0-D3(BJ)": 48.1, "r²SCAN-D4": 39.0, "LC-ωPBE-D3(BJ)": 49.1, "ωB97M-V in C-PCM": 54.5}, "energy_without_thermal_terms_by_ωB97M-V_kJ_per_mol": -33.0, "centre": "Si2", "centre's_charge": 1.86, "centre's_neighbours": [{"atoms": "Si2–N7", "group": "NH(Si), which leaves", "length_ang": 1.752, "bond_order": 0.71, "charge": -1.17, "hydrogen_bonds_accepted": 1}, {"atoms": "Si2–O1", "group": "OH", "length_ang": 1.689, "bond_order": 0.68, "charge": -0.87, "hydrogen_bonds_accepted": 1, "angle_from_the_leaving_atom": 122}, {"atoms": "Si2–O3", "group": "O(Si)", "length_ang": 1.797, "bond_order": 0.48, "charge": -0.98, "hydrogen_bonds_accepted": 1, "angle_from_the_leaving_atom": 90}, {"atoms": "Si2–O5", "group": "O(Si)", "length_ang": 1.671, "bond_order": 0.65, "charge": -1.01, "hydrogen_bonds_accepted": 0, "angle_from_the_leaving_atom": 120}, {"atoms": "Si2–F9", "group": "F", "length_ang": 1.74, "bond_order": 0.48, "charge": -0.65, "hydrogen_bonds_accepted": 0, "angle_from_the_leaving_atom": 91}]}, {"point": "saddle 2", "what": "Between the two ends of its descents, H27 moves from O11 to N7.", "unstable_mode_per_cm": "787i", "that_mode_mostly_changes": ["N7–H27", "O11–H27"], "free_energy_at_25_C_kJ_per_mol": {"ωB97M-V": 45.8, "PBE0-D3(BJ)": 43.2, "r²SCAN-D4": 32.6, "LC-ωPBE-D3(BJ)": 46.2, "ωB97M-V in C-PCM": 51.7}, "energy_without_thermal_terms_by_ωB97M-V_kJ_per_mol": -27.5, "note": "By ωB97M-V, with the thermal terms, it lies under a neighbouring minimum, and so is no barrier from that side.", "centre": "Si2", "centre's_charge": 1.87, "centre's_neighbours": [{"atoms": "Si2–N7", "group": "NH(Si), which leaves", "length_ang": 1.803, "bond_order": 0.62, "charge": -1.08, "hydrogen_bonds_accepted": 1}, {"atoms": "Si2–O1", "group": "OH", "length_ang": 1.685, "bond_order": 0.69, "charge": -0.87, "hydrogen_bonds_accepted": 1, "angle_from_the_leaving_atom": 119}, {"atoms": "Si2–O3", "group": "O(Si)", "length_ang": 1.664, "bond_order": 0.68, "charge": -1.0, "hydrogen_bonds_accepted": 0, "angle_from_the_leaving_atom": 120}, {"atoms": "Si2–O5", "group": "O(Si)", "length_ang": 1.76, "bond_order": 0.54, "charge": -1.02, "hydrogen_bonds_accepted": 1, "angle_from_the_leaving_atom": 91}, {"atoms": "Si2–F9", "group": "F", "length_ang": 1.735, "bond_order": 0.46, "charge": -0.63, "hydrogen_bonds_accepted": 0, "angle_from_the_leaving_atom": 87}], "other_changing_bonds": [{"atoms": "N7–H27", "length_ang": 1.371, "bond_order": 0.36}, {"atoms": "O11–H27", "length_ang": 1.168, "bond_order": 0.47}]}, {"point": "intermediate 2", "what": "an adduct", "molecules": "Si₄H₁₂NO₃F + 3 H₂O", "free_energy_at_25_C_kJ_per_mol": {"ωB97M-V": -3.0, "PBE0-D3(BJ)": 5.5, "r²SCAN-D4": -1.0, "LC-ωPBE-D3(BJ)": 0.5, "ωB97M-V in C-PCM": 3.7}, "energy_without_thermal_terms_by_ωB97M-V_kJ_per_mol": -78.8, "centre": "Si2", "centre's_charge": 1.89, "centre's_neighbours": [{"atoms": "Si2–N7", "group": "NH₂(Si), which leaves", "length_ang": 1.96, "bond_order": 0.43, "charge": -0.93, "hydrogen_bonds_accepted": 0}, {"atoms": "Si2–O1", "group": "OH", "length_ang": 1.67, "bond_order": 0.71, "charge": -0.87, "hydrogen_bonds_accepted": 1, "angle_from_the_leaving_atom": 87}, {"atoms": "Si2–O3", "group": "O(Si)", "length_ang": 1.665, "bond_order": 0.67, "charge": -1.01, "hydrogen_bonds_accepted": 1, "angle_from_the_leaving_atom": 90}, {"atoms": "Si2–O5", "group": "O(Si)", "length_ang": 1.656, "bond_order": 0.68, "charge": -1.01, "hydrogen_bonds_accepted": 0, "angle_from_the_leaving_atom": 87}, {"atoms": "Si2–F9", "group": "F", "length_ang": 1.715, "bond_order": 0.5, "charge": -0.62, "hydrogen_bonds_accepted": 0, "angle_from_the_leaving_atom": 178}]}, {"point": "saddle 3", "what": "Between the two ends of its descents, Si2–N7 breaks.", "unstable_mode_per_cm": "124i", "that_mode_mostly_changes": ["Si2–N7"], "free_energy_at_25_C_kJ_per_mol": {"ωB97M-V": 0.5, "PBE0-D3(BJ)": 9.6, "r²SCAN-D4": 0.4, "LC-ωPBE-D3(BJ)": 9.7, "ωB97M-V in C-PCM": -0.1}, "energy_without_thermal_terms_by_ωB97M-V_kJ_per_mol": -62.6, "centre": "Si2", "centre's_charge": 1.95, "centre's_neighbours": [{"atoms": "Si2–N7", "group": "NH₂(Si), which leaves", "length_ang": 2.539, "bond_order": 0.16, "charge": -0.99, "hydrogen_bonds_accepted": 0}, {"atoms": "Si2–O1", "group": "OH", "length_ang": 1.626, "bond_order": 0.78, "charge": -0.89, "hydrogen_bonds_accepted": 1, "angle_from_the_leaving_atom": 83}, {"atoms": "Si2–O3", "group": "O(Si)", "length_ang": 1.628, "bond_order": 0.71, "charge": -1.01, "hydrogen_bonds_accepted": 0, "angle_from_the_leaving_atom": 80}, {"atoms": "Si2–O5", "group": "O(Si)", "length_ang": 1.623, "bond_order": 0.73, "charge": -1.01, "hydrogen_bonds_accepted": 0, "angle_from_the_leaving_atom": 80}, {"atoms": "Si2–F9", "group": "F", "length_ang": 1.649, "bond_order": 0.57, "charge": -0.61, "hydrogen_bonds_accepted": 0, "angle_from_the_leaving_atom": 179}]}, {"point": "the products' complex", "molecules": "Si₃H₆O₃F⁻ + SiH₆N⁺ + 3 H₂O", "free_energy_at_25_C_kJ_per_mol": {"ωB97M-V": -16.4, "PBE0-D3(BJ)": -20.2, "r²SCAN-D4": -24.7, "LC-ωPBE-D3(BJ)": -16.4, "ωB97M-V in C-PCM": -13.3}, "energy_without_thermal_terms_by_ωB97M-V_kJ_per_mol": -72.6, "centre": "Si2", "centre's_charge": 1.94, "centre's_neighbours": [{"atoms": "Si2–N7", "group": "NH₃(Si), which leaves", "length_ang": 3.7, "bond_order": 0, "charge": -0.81, "hydrogen_bonds_accepted": 0}, {"atoms": "Si2–O1", "group": "O", "length_ang": 1.576, "bond_order": 0.95, "charge": -1.04, "hydrogen_bonds_accepted": 3}, {"atoms": "Si2–O3", "group": "O(Si)", "length_ang": 1.632, "bond_order": 0.7, "charge": -1.02, "hydrogen_bonds_accepted": 0}, {"atoms": "Si2–O5", "group": "O(Si)", "length_ang": 1.633, "bond_order": 0.7, "charge": -1.02, "hydrogen_bonds_accepted": 0}, {"atoms": "Si2–F9", "group": "F", "length_ang": 1.622, "bond_order": 0.61, "charge": -0.59, "hydrogen_bonds_accepted": 0}]}], "barrier": {"at_25_C_kJ_per_mol": {"ωB97M-V": 54.0, "PBE0-D3(BJ)": 56.9, "r²SCAN-D4": 47.9, "LC-ωPBE-D3(BJ)": 56.2, "ωB97M-V in C-PCM": 61.0}, "range_over_the_methods_kJ_per_mol": 13.1, "that_range_as_percent_of_ωB97M-V's_barrier": 24, "by_ωB97M-V_it_runs": "from the separate reactants to saddle 1", "its_parts_by_ωB97M-V_kJ_per_mol": {"energy_in_a_vacuum": -12.8, "the_continuum": 1.8, "zero_point_energy": 7.4, "thermal_enthalpy": -3.2, "minus_T_times_entropy": 60.8}, "the_same_rise_by_the_structures'_B3LYP-D4_kJ_per_mol": 61.4}, "rates": [{"celsius": 25, "barrier_by_ωB97M-V_kJ_per_mol": 54.0, "log10_of_the_rate_per_second_with_1_mol_per_L_of_etchant": {"ωB97M-V": 3.3, "PBE0-D3(BJ)": 2.8, "r²SCAN-D4": 4.4, "LC-ωPBE-D3(BJ)": 3.0, "ωB97M-V in C-PCM": 2.1}, "log10_of_the_dilute_rate_constant_from_the_separate_reactants_by_ωB97M-V_L_per_mol_s": 3.3}, {"celsius": 80, "barrier_by_ωB97M-V_kJ_per_mol": 65.3, "log10_of_the_rate_per_second_with_1_mol_per_L_of_etchant": {"ωB97M-V": 3.2, "PBE0-D3(BJ)": 2.8, "r²SCAN-D4": 4.1, "LC-ωPBE-D3(BJ)": 2.9, "ωB97M-V in C-PCM": 2.2}}], "another_path": {"mechanism": "associative: the centre takes a new group, and the bond breaks afterwards", "points": ["the reactants' complex", {"point": "saddle 4", "what": "Between the two ends of its descents, Si2–F9 forms.", "unstable_mode_per_cm": "128i", "that_mode_mostly_changes": ["Si2–F9"], "free_energy_at_25_C_kJ_per_mol": {"ωB97M-V": 56.3, "PBE0-D3(BJ)": 61.2, "r²SCAN-D4": 52.7, "LC-ωPBE-D3(BJ)": 59.1, "ωB97M-V in C-PCM": 62.6}, "energy_without_thermal_terms_by_ωB97M-V_kJ_per_mol": -16.4, "centre": "Si2", "centre's_charge": 1.89, "centre's_neighbours": [{"atoms": "Si2–N7", "group": "NH₂(Si), which leaves", "length_ang": 1.822, "bond_order": 0.56, "charge": -0.96, "hydrogen_bonds_accepted": 0}, {"atoms": "Si2–O1", "group": "OH", "length_ang": 1.617, "bond_order": 0.82, "charge": -0.9, "hydrogen_bonds_accepted": 0, "angle_from_the_leaving_atom": 114}, {"atoms": "Si2–O3", "group": "O(Si)", "length_ang": 1.649, "bond_order": 0.67, "charge": -1.02, "hydrogen_bonds_accepted": 0, "angle_from_the_leaving_atom": 96}, {"atoms": "Si2–O5", "group": "O(Si)", "length_ang": 1.62, "bond_order": 0.75, "charge": -1.0, "hydrogen_bonds_accepted": 0, "angle_from_the_leaving_atom": 115}, {"atoms": "Si2–F9", "group": "F", "length_ang": 2.332, "bond_order": 0.17, "charge": -0.66, "hydrogen_bonds_accepted": 2, "angle_from_the_leaving_atom": 76}]}, "intermediate 2", "saddle 3", "the products' complex"], "barrier_at_25_C_kJ_per_mol": {"ωB97M-V": 56.3, "PBE0-D3(BJ)": 61.2, "r²SCAN-D4": 52.7, "LC-ωPBE-D3(BJ)": 59.1, "ωB97M-V in C-PCM": 62.6}}, "net_reaction": {"about": "That bond's reaction with the neutral reagent, between separate molecules in the continuum with no explicit water, each at 1 mol/L but for water, which is pure. Against eight measured equilibria, ωB97M-V's net reactions are 28 kJ/mol (109%) too favourable for the four in which HF replaces a borate's OH, and 6 (47%) off on average for the rest. Against the NBS tables (Wagman et al., J. Phys. Chem. Ref. Data 11, Suppl. 2, 1982), ωB97M-V in SMD hydrates a lone HF 14 kJ/mol (43%) too weakly, and a water 4 kJ/mol (16%) too strongly, which by itself makes the side with HF too high.", "smiles": "F + O[Si](N[SiH3])(O[SiH3])O[SiH3] >> N[SiH3] + O[Si](F)(O[SiH3])O[SiH3]", "free_energy_at_25_C_kJ_per_mol": {"ωB97M-V": -66.9, "PBE0-D3(BJ)": -62.2, "r²SCAN-D4": -71.9, "LC-ωPBE-D3(BJ)": -60.1, "CCSD(T)": -67.8, "ωB97M-V in C-PCM": -69.2}, "energy_without_thermal_terms_by_ωB97M-V_kJ_per_mol": -57.8}, "other_saddles_or_held_points": {"about": "These are the structures' own B3LYP-D4 energies, with no thermal terms, above the reactants' complex. None is on the paths above.", "list": [{"between": ["intermediate 1", "an adduct"], "is_a_saddle": true, "energy_kJ_per_mol": 27.6, "changing_bonds_ang": ["O–H 1.17", "O–H 1.25"]}, {"between": ["the reactants' complex", "an adduct"], "is_a_saddle": true, "energy_kJ_per_mol": 45.9, "changing_bonds_ang": ["Si–F 2.13", "F–H 1.27", "O–H 1.51", "O–H 1.04", "O–H 1.10"]}]}, "starts_in_the_search": 8852, "series": ["Si(OH)–NHSiH₃, with NHSiH₃ or OSiH₃ on the centre, in which what changes is the number of OSiH₃ groups on the centre", "Si(OSiH₃)₂(OH)–NHSiH₃ with each etchant"], "structures_ang": {"the separate cluster": ["O -2.642 -0.299 -0.688", "Si -1.043 -0.126 -0.378", "N -0.275 1.007 -1.388", "Si 0.816 2.270 -0.908", "O -0.769 0.400 1.140", "Si -0.181 0.034 2.635", "O -0.471 -1.644 -0.534", "Si 0.899 -2.505 -0.849", "H -3.190 0.500 -0.712", "H -0.459 0.936 -2.390", "H 0.129 3.364 -0.174", "H 1.883 1.741 -0.023", "H 1.424 2.828 -2.140", "H 0.655 1.166 3.096", "H 0.636 -1.202 2.563", "H -1.313 -0.168 3.570", "H 1.018 -2.733 -2.309", "H 0.794 -3.804 -0.147", "H 2.089 -1.764 -0.366"], "the reactants' complex": ["O -1.278 1.181 0.317", "Si 0.301 0.831 0.064", "O 1.244 2.137 0.317", "Si 2.342 3.162 -0.360", "O 0.413 0.457 -1.520", "Si 0.812 -0.675 -2.643", "N 0.851 -0.396 1.105", "Si 2.388 -0.512 1.896", "F -1.484 -2.321 1.553", "O -2.966 -0.074 -1.459", "O -1.979 -2.441 -0.781", "O -2.436 0.108 2.455", "H -1.696 0.879 1.173", "H 3.330 3.526 0.680", "H 1.650 4.383 -0.840", "H 3.026 2.501 -1.497", "H 1.904 -0.140 -3.490", "H -0.371 -0.958 -3.488", "H 1.264 -1.920 -1.978", "H 0.187 -1.147 1.309", "H 2.633 -1.934 2.239", "H 2.461 0.288 3.148", "H 3.458 -0.022 0.991", "H -1.720 -2.385 0.536", "H -2.385 0.484 -0.888", "H -2.740 0.174 -2.369", "H -2.635 -3.132 -0.970", "H -2.385 -1.576 -1.089", "H -2.043 0.334 3.313", "H -2.148 -0.812 2.276"], "saddle 1": ["O 0.033 0.626 1.590", "Si 0.437 -0.585 0.515", "O 0.482 -0.085 -1.056", "Si -0.555 -0.215 -2.326", "O -1.049 -1.375 0.515", "Si -2.520 -1.339 1.229", "N 1.406 -1.909 0.985", "Si 0.835 -3.517 1.270", "F 2.336 0.460 0.591", "O 0.288 3.278 -1.448", "O -1.553 2.552 0.386", "O 2.564 2.267 -0.920", "H 2.925 1.936 -1.760", "H -0.768 -1.636 -2.693", "H -1.866 0.406 -2.018", "H 0.062 0.493 -3.472", "H -2.404 -1.354 2.709", "H -3.273 -2.540 0.792", "H -3.273 -0.124 0.825", "H 2.408 -1.753 1.063", "H 0.224 -4.142 0.069", "H 2.014 -4.330 1.666", "H -0.168 -3.587 2.364", "H 1.635 2.676 -1.127", "H 0.320 4.247 -1.451", "H -0.414 3.032 -0.785", "H -2.300 2.087 -0.022", "H -1.063 1.853 0.879", "H 0.787 1.175 1.854", "H 2.450 1.404 -0.225"], "intermediate 1": ["O -1.325 1.211 -0.576", "Si 0.099 0.940 0.292", "O -0.298 -0.811 0.361", "Si -0.856 -1.638 1.679", "O 0.007 1.015 1.959", "Si 0.295 2.147 3.111", "N 1.616 0.555 -0.496", "Si 2.559 -0.862 -0.121", "F 0.461 2.640 0.193", "O -2.959 -0.407 -1.968", "O 0.871 -0.274 -3.159", "O -0.816 -1.794 -1.936", "H -1.441 2.139 -0.824", "H -2.084 -1.029 2.246", "H -1.200 -2.997 1.185", "H 0.164 -1.779 2.743", "H -0.645 3.291 3.002", "H 1.688 2.655 3.037", "H 0.095 1.491 4.426", "H 2.190 1.378 -0.682", "H 2.100 -2.056 -0.870", "H 2.562 -1.200 1.324", "H 3.957 -0.569 -0.531", "H -1.742 -1.366 -2.057", "H -2.476 0.243 -1.390", "H -3.676 -0.767 -1.422", "H 1.154 0.162 -2.315", "H 0.442 0.423 -3.680", "H -0.559 -1.475 -0.985", "H -0.184 -1.266 -2.546"], "saddle 2": ["O -0.563 -0.671 -1.620", "Si 0.377 0.176 -0.507", "O 1.940 0.622 -0.862", "Si 2.684 1.839 -1.680", "O 0.917 -1.315 0.257", "Si 2.443 -1.875 0.485", "N -0.375 0.722 1.039", "Si -0.668 2.444 1.344", "F -0.239 1.631 -1.226", "O -1.163 -2.797 1.270", "O -2.556 -0.564 1.192", "O -3.277 -0.342 -1.335", "H -0.458 -1.631 -1.540", "H 4.137 1.539 -1.671", "H 2.217 1.907 -3.087", "H 2.460 3.150 -1.027", "H 3.260 -0.962 1.325", "H 2.319 -3.173 1.199", "H 3.157 -2.120 -0.793", "H 0.092 0.277 1.835", "H -1.895 2.878 0.644", "H -0.883 2.564 2.808", "H 0.484 3.290 0.965", "H -3.572 0.548 -1.585", "H -0.365 -2.347 0.895", "H -1.398 -3.481 0.624", "H -1.578 0.070 1.124", "H -2.191 -1.502 1.250", "H -2.328 -0.390 -1.604", "H -2.977 -0.484 0.279"], "intermediate 2": ["O 0.503 2.017 -0.397", "Si 0.724 0.631 0.506", "O 1.108 -0.803 -0.249", "Si 2.550 -1.627 -0.316", "O 0.379 0.581 2.125", "Si 1.215 0.673 3.544", "N -1.178 0.264 0.208", "Si -1.897 -1.045 1.229", "F 2.373 1.007 0.789", "O -0.985 2.346 -2.710", "O -2.226 -0.080 -2.760", "O -0.679 -2.279 -2.021", "H -1.260 -1.554 -2.339", "H 2.243 -2.928 -0.955", "H 3.544 -0.901 -1.139", "H 3.086 -1.861 1.044", "H 2.268 -0.369 3.604", "H 1.833 2.011 3.707", "H 0.237 0.448 4.634", "H -1.373 0.091 -0.789", "H -2.375 -0.422 2.477", "H -3.033 -1.609 0.468", "H -0.877 -2.079 1.478", "H -1.820 0.823 -2.807", "H -0.355 2.464 -3.436", "H -1.677 1.140 0.409", "H -3.145 0.059 -2.489", "H 1.296 2.569 -0.481", "H -0.049 -1.822 -1.433", "H -0.430 2.256 -1.901"], "saddle 3": ["O -0.285 1.260 -0.522", "Si 0.741 0.930 0.695", "O 1.551 -0.481 0.659", "Si 2.853 -1.236 -0.015", "O 0.412 1.510 2.175", "Si 0.886 2.624 3.296", "N -1.093 -0.671 1.418", "Si -1.055 -2.175 0.521", "F 1.946 1.956 0.233", "O -1.991 -0.633 -3.482", "O 0.481 0.527 -3.113", "O -2.693 0.226 -0.986", "H -1.200 0.869 -0.593", "H 2.804 -1.100 -1.492", "H 2.784 -2.666 0.361", "H 4.112 -0.641 0.495", "H 0.036 2.437 4.493", "H 2.310 2.415 3.651", "H 0.706 3.994 2.760", "H -1.972 -0.157 1.358", "H -0.088 -3.072 1.195", "H -0.617 -1.939 -0.873", "H -2.382 -2.843 0.482", "H -1.908 -1.598 -3.510", "H -1.062 -0.296 -3.429", "H -0.857 -0.772 2.406", "H 1.204 -0.111 -3.013", "H 0.295 0.837 -2.198", "H -3.376 0.909 -1.065", "H -2.541 -0.103 -1.909"], "the products' complex": ["O -1.081 -0.675 -0.529", "Si -1.159 0.811 -1.048", "O 0.141 1.304 -1.904", "Si 1.751 1.106 -2.191", "O -1.409 1.888 0.155", "Si -1.178 3.453 0.620", "N 0.209 -1.186 1.750", "Si 0.804 0.359 2.493", "F -2.405 1.016 -2.065", "O 2.195 -2.698 0.426", "O -3.209 -2.300 -0.332", "O 0.575 -2.382 -1.744", "H 0.999 -1.783 1.397", "H 2.359 0.249 -1.146", "H 2.393 2.441 -2.176", "H 1.938 0.481 -3.522", "H -1.608 4.376 -0.458", "H -1.987 3.687 1.837", "H 0.256 3.680 0.921", "H -0.388 -0.991 0.875", "H 1.461 1.091 1.396", "H -0.378 1.067 3.017", "H 1.750 -0.014 3.563", "H -2.443 -1.670 -0.400", "H 1.680 -2.632 -0.420", "H -3.895 -1.801 0.135", "H -0.349 -1.761 2.393", "H 2.998 -2.178 0.273", "H 0.072 -3.174 -1.985", "H -0.091 -1.762 -1.330"], "saddle 4": ["O -2.151 0.999 0.342", "Si -0.552 0.808 0.189", "O 0.027 2.170 0.916", "Si 1.047 3.423 0.595", "O 0.175 0.855 -1.258", "Si 0.129 0.092 -2.728", "N 0.160 -0.377 1.375", "Si 0.514 0.225 3.061", "F -1.138 -1.285 -0.655", "O -3.675 -0.993 -0.738", "O 0.530 -3.294 -0.678", "O 2.401 -1.571 0.289", "H -2.780 0.335 -0.034", "H 0.551 4.212 -0.558", "H 2.408 2.915 0.293", "H 1.094 4.277 1.803", "H 0.838 1.008 -3.655", "H -1.259 -0.083 -3.210", "H 0.854 -1.195 -2.700", "H 1.063 -0.760 0.961", "H -0.673 0.954 3.541", "H 0.758 -0.995 3.857", "H 1.723 1.062 2.979", "H -0.452 -1.205 1.395", "H -3.981 -0.782 -1.633", "H -2.736 -1.304 -0.846", "H -0.148 -2.566 -0.726", "H 0.636 -3.604 -1.590", "H 2.791 -1.056 -0.433", "H 1.849 -2.266 -0.155"]}, "run_times": ["search by a learned potential (OrbMol-v2) plus a model of solvation (30 atoms): 736 s on 32 vCPUs (AMD EPYC).", "convergence of saddles, with the descents to their ends, by B3LYP-D4 in C-PCM water, in PySCF, 6 runs (30 atoms): 410 to 892 s each on 16 vCPUs (AMD EPYC, Intel Xeon).", "relaxation of the lowest candidates by B3LYP-D4 in C-PCM water, in PySCF, 6 runs (30 atoms): 53 to 728 s each on 16 vCPUs (AMD EPYC, Intel Xeon).", "vibrations by B3LYP-D4 in C-PCM water, in PySCF, 9 runs (30 atoms): 552 to 1,108 s each on 32 vCPUs (AMD EPYC, Intel Xeon).", "def2-TZVPD single points in PySCF, in four functionals in SMD water, and in ωB97M-V also in C-PCM and a vacuum, 11 runs (30 atoms): 525 to 976 s each on 8 vCPUs (AMD EPYC, Intel Xeon).", "search by a learned potential (OrbMol-v2) plus a model of solvation, 4 runs (11 to 19 atoms): 109 to 238 s each on 16 vCPUs (AMD EPYC, Intel Xeon).", "relaxation of the lowest candidates by B3LYP-D4 in C-PCM water, in PySCF (19 atoms): 233 s on 8 vCPUs (Intel Xeon).", "vibrations by B3LYP-D4 in C-PCM water, in PySCF, 2 runs (14 to 19 atoms): 130 to 247 s each on 16 vCPUs (AMD EPYC).", "relaxation of the lowest candidates by B3LYP-D4 in C-PCM water, in PySCF, 8 runs (2 to 14 atoms): 12 to 327 s each on 4 vCPUs (AMD EPYC, Intel Xeon).", "vibrations by B3LYP-D4 in C-PCM water, in PySCF, 4 runs (2 to 11 atoms): 7 to 113 s each on 4 vCPUs (AMD EPYC, Intel Xeon).", "def2-TZVPD single points in PySCF, in four functionals in SMD water, and in ωB97M-V also in C-PCM and a vacuum, 6 runs (2 to 19 atoms): 11 to 361 s each on 4 vCPUs (AMD EPYC, Intel Xeon).", "search by a learned potential (OrbMol-v2) plus a model of solvation, 2 runs (2 to 7 atoms): 11 to 22 s each on 4 vCPUs (AMD EPYC)."]}